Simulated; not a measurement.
{"material": "I4/mcm W₂B(101) on C2/m TaSb₂(20-1)", "family": "joints between two conductors", "design": {"substrate": "TaSb2", "film": "W2B", "fit": 1}, "method": "One abrupt interface between two stoichiometric slabs in vacuum, at 0 K, with the film strained to the substrate. Indices are on the axes of each space group's standard setting. Each crystal was relaxed beforehand in r²SCAN+rVV10 in VASP. The learned potential PET-MAD ranked its faces and endings, and with D3 chose the arrangement, and but for magnetic metals and some other magnets set the film's thinning and inner displacements and each slab's far face, which DFT holds as they are. r²SCAN+rVV10 in our DFT code (PAW, 480 eV, dipole correction) relaxed up to 6 Å on each side of the interface, and the same atoms of each slab alone, for up to three pairs of endings. The values are those of the pair with the highest work of separation less the cost of its two cuts, which is the potential's less what the bare slabs gain in DFT.", "check_against_measurements": {"summary": "The works were compared with published values for 30 pairs. The 6 pairs of solid elements, whose values rest on estimated surface energies, were 0.27 J/m² off (root mean square), but the 24 of a metal on a carbide, nitride or boride, mostly measured as liquid drops and then raised by 28% (the median by which the solid metals' calculated surface energies exceed their liquids' measured surface tensions), were 1.3 J/m² too high on average, and their differences hardly beat predicting none (1.15 against 1.26 J/m²). The work functions of 41 faces, nearly all of elements, were 0.31 eV off, and 0.11 eV too low on average. Works between other compounds, and the distance, are unchecked. About a fifth of the library was added after this comparison: most of its magnets, ordered alloys and semimetals, every crystal of over 24 atoms, and those with Pr, Nd or a noble gas.", "properties": {"work of separation": {"bar": "missed, with an error in a change of 1.18 J/m², against a bar of 0.45 and 1.44 for predicting no change", "least_change_taken_as_resolved": "1.45 J/m²"}, "contact potential": {"bar": "missed, with an error in a change of 0.41 eV, against a bar of 0.30 and 0.82 for predicting no change", "least_change_taken_as_resolved": "0.45 eV"}}}, "warnings": ["Nothing tests how far the two crystals would react in time, or whether this interface could be grown. Other faces, endings or oxygen contents can give very different values."], "caution": "Some of these results are doubtful; see the notes after them.", "substrate": {"formula": "TaSb2", "space_group": "C2/m", "lattice_lengths_A": [10.245, 3.672, 8.328], "face": "(20-1)", "cells_in_the_ending": 1, "outer_planes_before_relaxing": "Sb, Sb at 0.3 Å, Ta at 1.0 Å, Ta at 2.1 Å", "on_the_relaxed_bare_face": "each element's outermost atom lies at a depth of 0.0 Å for Sb and 1.0 Å for Ta", "bare_work_function_eV": 4.88}, "film": {"formula": "W2B", "space_group": "I4/mcm", "lattice_lengths_A": [5.542, 5.542, 4.753], "face": "(101)", "cells_in_the_ending": 1, "outer_planes_before_relaxing": "WB, W at 0.6 Å, WB at 1.9 Å, W at 2.4 Å", "on_the_relaxed_bare_face": "each element's outermost atom lies at a depth of 0.0 Å for W and 0.1 Å for B", "note": "The lattice lengths are the unstrained crystal's, and the bare levels the strained film's.", "bare_work_function_eV": 4.44}, "fit": "4 cells of W₂B(101) on 3 of TaSb₂(20-1), with [1-1-1] along [132], in 79.7 Å² and 138 atoms; the film is strained by −0.6% and −0.9% in the plane and +0.7% along its normal", "values": {"work_of_separation_J_per_m2": 2.91, "shortest_distance_across_A": 2.41, "contact_potential_eV": -0.43}, "standard_errors": {}, "definitions": {"work_of_separation_J_per_m2": "The energy to part the interface into two relaxed slabs, with the film still strained.", "shortest_distance_across_A": "The shortest distance between an atom of the substrate and one of the film.", "contact_potential_eV": "The film's work function less the substrate's, on the bare faces that join."}, "search": ["the learned potential PET-MAD, with D3's dispersion, relaxed 32 placings, and has a work of separation of 2.94 J/m² for this one", "TaSb₂ ends, before relaxing and in one cell of its face, in Sb, Sb at 0.3 Å, Ta at 1.0 Å, Ta at 2.1 Å", "W₂B ends, before relaxing and in one cell of its face, in WB, W at 0.6 Å, WB at 1.9 Å, W at 2.4 Å"], "other_endings": [], "bonding": "shortest distance across 2.41 Å (B–Sb, the film's atom first); contacts within 1.17 times their covalent radii and 0.7 Å of both atoms' shortest: B–Sb 2.5 per nm² at 2.41–2.44 Å, W–Sb 20.1 per nm² at 2.66–3.23 Å, W–Ta 3.8 per nm² at 2.82–3.20 Å", "structure": {"cell_A": [[-5.508, -7.234, 0.0], [5.508, -7.234, 0.0], [0.0, 0.0, 40.32]], "symbols": "Sb Sb Ta Ta Sb Sb Sb Sb Ta Ta Sb Sb Sb Sb Ta Ta Sb Sb Sb Sb Ta Ta Sb Sb Sb Sb Ta Ta Sb Sb Sb Sb Ta Ta Sb Sb Sb Sb Ta Ta Sb Sb Sb Sb Ta Ta Sb Sb Sb Sb Ta Ta Sb Sb W B W W B W W B W W B W W B W W B W W B W W B W W B W W B W W B W W B W W B W W B W W B W W B W W B W W B W W B W W B W W B W W B W W B W W B W W B W W B W W B W W B W", "substrate_atoms": 54, "positions_from_the_learned_potential_A": [[3.67, -7.96, 7.05], [-1.84, -4.78, 7.29], [-0.01, -2.67, 8.16], [-1.84, -7.08, 9.22], [-0.01, -5.0, 9.77], [3.67, -9.12, 10.19], [-0.0, -0.03, 12.14], [-0.0, -4.15, 12.46], [3.67, -9.31, 13.1], [0.0, -6.43, 14.24], [-1.84, -4.35, 14.88], [0.0, -1.25, 15.2], [0.0, -6.66, 17.1], [-1.71, -3.58, 17.68], [-0.02, -1.31, 18.13], [-1.83, -5.91, 19.34], [0.24, -4.27, 20.48], [3.63, -8.03, 20.35], [-3.68, -7.96, 7.05], [1.83, -4.78, 7.29], [-1.84, -9.91, 8.16], [1.83, -7.08, 9.22], [3.67, -5.0, 9.77], [-3.67, -9.12, 10.19], [-1.84, -7.26, 12.14], [-1.84, -11.39, 12.46], [-3.67, -9.31, 13.1], [3.67, -6.43, 14.24], [1.84, -4.35, 14.88], [-1.84, -8.48, 15.2], [3.7, -6.63, 17.14], [1.73, -3.56, 17.61], [-1.91, -8.7, 18.02], [1.93, -5.97, 19.19], [-1.8, -10.81, 20.08], [-3.7, -7.98, 20.2], [-0.01, -7.96, 7.05], [-0.0, -12.01, 7.29], [1.83, -9.91, 8.16], [-0.0, -14.31, 9.22], [-3.68, -5.0, 9.77], [-0.0, -9.12, 10.19], [1.84, -7.26, 12.14], [1.84, -11.39, 12.46], [-0.0, -9.31, 13.1], [-3.67, -6.43, 14.24], [-0.0, -11.59, 14.88], [1.84, -8.48, 15.2], [-3.69, -6.57, 17.19], [-0.02, -10.79, 17.52], [1.89, -8.75, 18.05], [-0.09, -13.05, 19.44], [1.69, -10.88, 20.12], [-0.02, -7.94, 19.96], [2.71, -8.26, 33.27], [-1.08, -2.52, 33.15], [-0.11, -0.36, 32.87], [0.77, -2.55, 31.7], [-1.11, -3.98, 31.28], [3.49, -9.08, 31.03], [-0.15, -0.44, 29.8], [-1.08, -12.77, 29.51], [-0.14, -3.37, 29.23], [3.5, -9.18, 27.99], [4.43, -7.03, 27.7], [0.74, -1.27, 27.41], [-0.16, -3.45, 26.16], [4.42, -8.49, 25.95], [-0.13, -13.61, 25.6], [0.72, -1.38, 24.41], [-1.08, -2.9, 24.0], [3.54, -7.88, 23.79], [-0.15, -13.68, 22.47], [-1.14, -4.19, 22.5], [-0.1, -2.12, 22.01], [-0.04, -4.64, 33.27], [1.68, -6.13, 33.15], [2.65, -3.98, 32.87], [3.52, -6.17, 31.7], [1.65, -7.6, 31.28], [0.74, -5.46, 31.03], [2.6, -4.06, 29.8], [-3.83, -9.15, 29.51], [2.61, -6.99, 29.23], [0.75, -5.56, 27.99], [1.68, -3.41, 27.7], [3.5, -4.88, 27.41], [2.59, -7.06, 26.17], [1.67, -4.87, 25.94], [-2.89, -10.0, 25.59], [3.44, -5.03, 24.39], [1.64, -6.53, 23.91], [0.78, -4.32, 23.75], [-2.88, -10.08, 22.57], [1.67, -7.82, 22.5], [2.67, -5.74, 21.87], [-0.04, -11.87, 33.27], [-3.83, -6.13, 33.15], [-2.86, -3.98, 32.87], [-1.99, -6.17, 31.7], [-3.86, -7.6, 31.28], [0.74, -12.69, 31.03], [-2.91, -4.06, 29.8], [1.67, -9.15, 29.51], [-2.9, -6.99, 29.23], [0.75, -12.8, 27.99], [1.68, -10.65, 27.7], [-2.01, -4.88, 27.41], [-2.91, -7.07, 26.17], [1.68, -12.11, 25.96], [2.63, -10.0, 25.59], [-2.05, -5.01, 24.38], [-3.85, -6.53, 23.97], [0.77, -11.57, 23.82], [2.57, -10.05, 22.59], [-3.81, -7.82, 22.56], [-2.94, -5.77, 21.89], [-2.79, -8.26, 33.27], [-1.08, -9.75, 33.15], [-0.11, -7.59, 32.87], [0.77, -9.78, 31.7], [-1.11, -11.22, 31.28], [-2.02, -9.08, 31.03], [-0.15, -7.67, 29.8], [-1.08, -5.53, 29.51], [-0.14, -10.6, 29.23], [-2.01, -9.18, 27.99], [-1.08, -7.03, 27.7], [0.74, -8.5, 27.41], [-0.16, -10.69, 26.19], [-1.08, -8.5, 25.94], [-0.14, -6.37, 25.58], [0.72, -8.6, 24.42], [-1.1, -10.15, 24.06], [-1.95, -7.89, 23.77], [-0.2, -6.47, 22.39], [-1.06, -11.52, 22.52], [-0.08, -9.48, 22.12]], "relaxed_positions_A": [[3.67, -7.96, 7.05], [-1.84, -4.78, 7.29], [-0.01, -2.67, 8.16], [-1.84, -7.08, 9.22], [-0.01, -5.0, 9.77], [3.67, -9.12, 10.19], [0.0, -0.03, 12.14], [0.0, -4.15, 12.46], [3.67, -9.31, 13.1], [0.0, -6.43, 14.24], [-1.84, -4.35, 14.88], [0.0, -1.25, 15.2], [0.0, -6.66, 17.14], [-1.75, -3.57, 17.68], [-0.03, -1.34, 18.19], [-1.86, -5.92, 19.29], [0.11, -4.24, 20.45], [3.68, -7.98, 20.38], [-3.68, -7.96, 7.05], [1.83, -4.78, 7.29], [-1.84, -9.91, 8.16], [1.83, -7.08, 9.22], [3.67, -5.0, 9.77], [-3.67, -9.12, 10.19], [-1.84, -7.26, 12.14], [-1.84, -11.39, 12.46], [-3.67, -9.31, 13.1], [3.67, -6.43, 14.24], [1.84, -4.35, 14.88], [-1.84, -8.48, 15.2], [3.69, -6.61, 17.19], [1.74, -3.55, 17.65], [-1.92, -8.69, 18.07], [1.88, -5.95, 19.26], [-1.81, -10.81, 20.16], [-3.73, -7.91, 20.22], [-0.01, -7.96, 7.05], [-0.0, -12.01, 7.29], [1.83, -9.91, 8.16], [-0.0, -14.31, 9.22], [-3.68, -5.0, 9.77], [-0.0, -9.12, 10.19], [1.84, -7.26, 12.14], [1.84, -11.39, 12.46], [0.0, -9.31, 13.1], [-3.67, -6.43, 14.24], [0.0, -11.59, 14.88], [1.84, -8.48, 15.2], [-3.71, -6.58, 17.2], [-0.02, -10.75, 17.54], [1.9, -8.72, 18.11], [-0.05, -13.0, 19.41], [1.75, -10.9, 20.18], [-0.03, -7.93, 20.01], [2.76, -8.22, 33.36], [-1.03, -2.48, 33.24], [-0.06, -0.32, 32.96], [0.82, -2.51, 31.79], [-1.06, -3.94, 31.37], [3.54, -9.04, 31.12], [-0.1, -0.4, 29.89], [-1.03, -12.73, 29.6], [-0.1, -3.33, 29.32], [3.55, -9.14, 28.08], [4.48, -6.99, 27.79], [0.79, -1.23, 27.5], [-0.11, -3.42, 26.24], [4.48, -8.47, 26.02], [-0.06, -13.6, 25.68], [0.78, -1.35, 24.48], [-1.0, -2.87, 24.03], [3.62, -7.87, 23.87], [-0.12, -13.65, 22.55], [-1.06, -4.15, 22.59], [-0.02, -2.09, 22.02], [0.01, -4.6, 33.36], [1.72, -6.1, 33.24], [2.7, -3.94, 32.96], [3.57, -6.13, 31.79], [1.69, -7.56, 31.37], [0.78, -5.42, 31.12], [2.65, -4.02, 29.89], [-3.79, -9.11, 29.6], [2.66, -6.95, 29.32], [0.8, -5.52, 28.08], [1.73, -3.37, 27.79], [3.55, -4.85, 27.5], [2.65, -7.04, 26.24], [1.72, -4.85, 26.03], [-2.83, -9.98, 25.68], [3.5, -5.0, 24.5], [1.71, -6.51, 23.97], [0.86, -4.32, 23.85], [-2.84, -10.07, 22.65], [1.72, -7.79, 22.57], [2.75, -5.72, 21.94], [0.01, -11.83, 33.36], [-3.78, -6.1, 33.24], [-2.81, -3.94, 32.96], [-1.94, -6.13, 31.79], [-3.81, -7.56, 31.37], [0.78, -12.65, 31.12], [-2.86, -4.02, 29.89], [1.72, -9.11, 29.6], [-2.85, -6.95, 29.32], [0.8, -12.76, 28.08], [1.73, -10.61, 27.79], [-1.96, -4.85, 27.5], [-2.85, -7.04, 26.24], [1.74, -12.09, 26.03], [2.69, -9.99, 25.67], [-1.98, -4.98, 24.48], [-3.77, -6.49, 24.01], [0.84, -11.55, 23.89], [2.62, -10.03, 22.64], [-3.77, -7.78, 22.63], [-2.81, -5.73, 21.95], [-2.75, -8.22, 33.36], [-1.03, -9.71, 33.24], [-0.06, -7.55, 32.96], [0.82, -9.74, 31.79], [-1.06, -11.18, 31.37], [-1.97, -9.04, 31.12], [-0.1, -7.64, 29.89], [-1.03, -5.5, 29.6], [-0.1, -10.57, 29.32], [-1.96, -9.14, 28.08], [-1.03, -6.99, 27.79], [0.79, -8.46, 27.5], [-0.09, -10.67, 26.27], [-1.02, -8.47, 26.02], [-0.07, -6.36, 25.66], [0.78, -8.58, 24.49], [-1.03, -10.13, 24.14], [-1.88, -7.89, 23.84], [-0.15, -6.43, 22.44], [-1.02, -11.49, 22.63], [-0.03, -9.46, 22.19]], "largest_force_eV_per_A": 0.029}, "notes_on_the_results": {"warnings": ["TaSb₂ has few states at its Fermi level, which its faces, strain or doping can therefore move, and it's calculated without spin–orbit coupling."]}, "run_times": ["structure search with the learned potential PET-MAD and D3 (138 atoms): 293 s on 16 vCPUs (AMD EPYC).", "r²SCAN+rVV10 relaxation of a slab in our DFT code, 3 runs (54 to 138 atoms): 81 to 514 s each on 16 vCPUs (Intel Xeon).", "r²SCAN+rVV10 single point of a slab in our DFT code (138 atoms): 309 s on 60 vCPUs (AMD EPYC).", "r²SCAN+rVV10 single point of a slab in our DFT code, 2 runs (54 to 84 atoms): 259 to 342 s each on 16 vCPUs (Intel Xeon)."]}